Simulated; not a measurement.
{"formula": "C12H15N5O8", "space_group": "P-1", "property": "spin–orbit splittings at the band edges", "method": {"name": "r²SCAN with spin–orbit coupling", "program": "dft", "known_error": "In our tests on 11 semiconductors with no atom heavier than tellurium, r²SCAN's split-off energies were typically 5% under the measured ones (in Carrier and Wei, arXiv:cond-mat/0403409), while its gaps are usually too narrow, and its spin splittings have had only one test against measurement (Sakano et al., arXiv:1205.3005)."}, "notes": ["The bands, and so the gap, were made self-consistent with spin–orbit coupling, with no atom moved.", "The crystal has an inversion, which with time reversal keeps every level twofold, so no band's spins are split.", "Coordinates of k are in the reciprocal axes of the conventional cell.", "The remaining notes are on the crystal's structure and ground state.", "In a crystal of molecules, the gap in r²SCAN+rVV10 was typically 35 to 45% narrower than by G₀W₀ in our tests."], "structure": {"cell": {"a": 7.891, "b": 8.873, "c": 11.54, "alpha": 112.08, "beta": 98.83, "gamma": 104.2}, "sites": [["C", "2i", 0.0214, 0.3908, 0.1412], ["C", "2i", 0.0555, 0.608, 0.7537], ["C", "2i", 0.1044, 0.126, 0.4076], ["C", "2i", 0.1686, 0.9123, 0.9851], ["C", "2i", 0.1803, 0.7543, 0.7689], ["C", "2i", 0.2617, 0.3434, 0.8485], ["C", "2i", 0.2639, 0.9105, 0.3518], ["C", "2i", 0.2713, 0.766, 0.6661], ["C", "2i", 0.3575, 0.3311, 0.7513], ["C", "2i", 0.4235, 0.5194, 0.3417], ["C", "2i", 0.4273, 0.6546, 0.9577], ["C", "2i", 0.4749, 0.476, 0.7583], ["H", "2i", -0.0243, 0.034, 0.339], ["H", "2i", 0.0177, 0.2297, 0.9567], ["H", "2i", 0.0128, 0.4921, 0.6641], ["H", "2i", 0.1192, 0.2566, 0.4197], ["H", "2i", 0.1166, 0.1212, 0.5013], ["H", "2i", 0.1317, 0.8122, 0.2988], ["H", "2i", 0.2408, 0.5187, 0.0208], ["H", "2i", 0.2399, 0.0742, 0.2648], ["H", "2i", 0.3037, 0.9248, 0.4511], ["H", "2i", 0.3335, 1.01, 0.8903], ["H", "2i", 0.3391, 0.2059, 0.6763], ["H", "2i", 0.3246, 0.6352, 0.5076], ["H", "2i", 0.3644, 0.8766, 0.3019], ["H", "2i", 0.3742, 0.1737, 0.4148], ["H", "2i", 0.3966, 0.2608, 0.1368], ["O", "2i", 0.1346, 0.5169, 0.1432], ["O", "2i", 0.1473, 0.2198, 0.8489], ["O", "2i", 0.2192, 0.0448, 0.0878], ["O", "2i", 0.2418, 0.6173, 0.5701], ["O", "2i", 0.3327, 0.376, 0.3278], ["O", "2i", 0.3637, 0.9061, 0.6779], ["O", "2i", 0.4408, 0.6648, 0.4317], ["O", "2i", 0.4604, 0.7952, 0.0493], ["N", "2i", 0.0429, 0.764, 0.9688], ["N", "2i", 0.2327, 0.9032, 0.8801], ["N", "2i", 0.2539, 0.0774, 0.3562], ["N", "2i", 0.3051, 0.5069, 0.9473], ["N", "2i", 0.492, 0.3673, 0.1418]], "relaxed_in": "r²SCAN+rVV10", "starting_structure": "a measured one from the Crystallography Open Database"}, "values": {"r²SCAN_gap_without_the_coupling_eV": 3.06, "r²SCAN_gap_with_the_coupling_eV": 3.06, "valence_top_at": "zone-boundary point k = (0, 0.5, 0)", "conduction_bottom_at": "zone-boundary point k = (0.5, 0, −0.5)", "valence_spin_splitting_meV": 0, "valence_spin_splitting_coefficient_α_eV_Å": 0, "conduction_spin_splitting_meV": 0, "conduction_spin_splitting_coefficient_α_eV_Å": 0}, "ground_state": {"method": "r²SCAN+rVV10", "program": "dft", "energy_above_hull_meV_per_atom": 129, "magnetic_order": "none"}, "notes_on_the_results": {"notes": ["Without the coupling, neither edge is a threefold level that lies clear of the other bands, so no split-off energy is given."]}, "run_times": {"this_property": ["r²SCAN single point, 2 runs (80 atoms): 31 s (18 k-points) and 49 s (72 k-points) on 16 vCPUs (Intel Xeon).", "r²SCAN single point with band energies, 3 runs (80 atoms, 18 k-points): from 21 s (bands at 15 k-points) to 54 s (bands at 83 k-points) on 16 vCPUs (Intel Xeon), summing to 1.7 min.", "r²SCAN+SOC single point with band energies (80 atoms, 18 k-points, with a search for the band edges over many further k-points): 2.2 min on 16 vCPUs (Intel Xeon).", "Together these used 83 vCPU-minutes."]}}